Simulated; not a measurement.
{"formula": "Sr2BiAlS5", "space_group": "Cmc2_1", "property": "second-order optical susceptibility", "method": {"name": "r²SCAN perturbation theory to third order, for the electrons at low frequency with the ions held", "program": "The DFT code for the response for the crystal's structure, with our own scripts for the figures over directions", "known_error": "In our tests on 17 crystals with gaps over 1.5 eV in r²SCAN, a main entry was typically 15% from the one measured with infrared light and at worst 3 times it, in NaNO₂, and small entries were far rougher."}, "notes": ["The response has local fields but no excitons, and keeps r²SCAN's own gap, which is about 2.6 eV on its k-mesh, though a mesh can miss the band edges.", "d is half of χ⁽²⁾, in Voigt's notation with x, y and z along a, b and c. Symmetry, and Kleinman's at low frequency, gives the entries that aren't listed, and all change sign in the inverted crystal.", "A powder's d is Kurtz and Perry's root mean square over orientations, which ignores phase matching. The largest d is a size, without its sign.", "Miller's ratio is the powder's d over the cube of the mean linear susceptibility.", "If spin–orbit coupling, which this response leaves out, makes the real gap narrower than r²SCAN's is without it, the electrons' response is probably larger.", "Where a cation has a lone pair, as Pb, Bi and Sn can, r²SCAN can greatly overstate the polar distortion, as it did in PbTiO₃ and Sn₂P₂S₆.", "The tests that give the known error had no compound of Bi.", "The remaining notes are on the crystal's structure and ground state.", "Without spin–orbit coupling, the gap in r²SCAN of a compound of Pb, Bi or Po can be far wider than the real one, as it is in PbTe and Bi₂Te₃.", "With spin–orbit coupling a gap in r²SCAN is usually too narrow, so it needn't be nearer the real one than the gap without."], "structure": {"cell": {"a": 3.971, "b": 17.741, "c": 12.581}, "sites": [["Sr", "4a", 0, 0.1115, 0], ["Sr", "4a", 0, 0.1262, 0.3504], ["Bi", "4a", 0, 0.2032, 0.646], ["Al", "4a", 0, 0.4505, 0.263], ["S", "4a", 0, 0.0245, 0.6716], ["S", "4a", 0, 0.2867, 0.9951], ["S", "4a", 0, 0.3271, 0.31], ["S", "4a", 0, 0.3484, 0.6729], ["S", "4a", 0, 0.4919, 0.9184]], "relaxed_in": "r²SCAN", "starting_structure": "a calculated one from the Alexandria database"}, "values": {"powder_d_pm_per_V": 3.99, "largest_d_with_pump_and_harmonic_polarised_alike_pm_per_V": 7.07, "light_polarised_for_that_d": "at θ = 52° from z and φ = 90° from x", "d_pm_per_V": {"d32": 5.68, "d33": 2.38, "d31": -0.33}, "refractive_indices_for_light_polarised": {"along a": 2.53, "along b": 2.406, "along c": 2.325}, "miller_ratio_pm_per_V": 0.035}, "ground_state": {"method": "r²SCAN", "program": "dft", "energy_above_hull_meV_per_atom": 12, "magnetic_order": "none"}, "notes_on_the_results": {"notes": ["The structure was relaxed with older ones."]}, "run_times": {"this_property": ["r²SCAN DFPT Raman tensors and χ⁽²⁾ with their ground state (18 atoms, 24 k-points, further k-points of its own for the field's response): 3.8 min on 16 vCPUs (Intel Xeon)."]}}